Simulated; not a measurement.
{"formula": "Zr2Co3Ir", "space_group": "R-3m", "property": "relaxed structure and formation energy", "method": {"name": "r²SCAN", "program": "dft", "known_error": "On magnetic metals in our tests, it missed measured formation enthalpies by 0.08 eV per atom and volumes by 2% on average. Its competing phases and elements may have used any of our builds. Put on one zero, their energies agreed within 0.13 meV per atom in nine of ten, but about one magnetic run in fifty ended in another state."}, "notes": ["A learned potential took the relaxation's first steps, and DFT finished it. No distortion of lower symmetry was looked for, except any that an order of spins or orbitals brings, so the crystal may be unstable against one.", "The values with spin–orbit coupling rest on a further run, with no atom moved and the spins started along c. All the others leave it out.", "The hull is built from a list of measured and predicted phases of these elements, in the same method. Most of those were relaxed by a learned potential and then loosely by DFT, which in a few left the potential's cell as it was.", "In our tests the cohesive energies of 22 transition metals missed by 0.4 eV per atom on average, and a compound carries its elements' errors in proportion.", "The states at the Fermi level are averaged over about 0.1 eV.", "The formation energy is relative to ω-Zr (lower in r²SCAN than its usual form), ferromagnetic fcc Co (lower in r²SCAN than its usual form) and fcc Ir.", "Our list of phases has no other structure of this formula, so none was compared.", "r²SCAN puts the magnetic metals Cr, Fe and Co too low in energy beside many of their compounds, so one that has been made can seem unstable, most of all where that element is among its competing phases. In our tests, the formation energies of CoSb, Co₂P, Zr₂Co, HfCo₂, FeGe, FeSi and Cr₃Si lay about 0.1 to 0.2 eV per atom above measured ones, but those of Pt's alloys with Cr or Fe (CrPt₃, FePt, FePt₃ and Fe₃Pt) lay about as far below.", "r²SCAN can give a metal moments that are too large, or that the real one lacks, and can choose the wrong order."], "structure": {"cell": {"a": 4.829, "c": 13.252}, "sites": [["Zr", "6c", 0, 0, 0.3851], ["Co", "9d", 0.5, 0, 0.5], ["Ir", "3a", 0, 0, 0]], "relaxed_in": "r²SCAN", "before_relaxation": {"source": "a calculated one from the Alexandria database", "space_group": "R-3m", "cell": {"a": 4.932, "c": 12.467}, "sites": [["Zr", "6c", 0, 0, 0.3776], ["Co", "9d", 0.5, 0, 0.5], ["Ir", "3a", 0, 0, 0]]}}, "values": {"formation_energy_eV_per_atom": -0.432, "energy_above_hull_meV_per_atom": 36, "cohesive_energy_eV_per_atom": 5.88, "band_gap_eV": 0.0, "states_at_fermi_level_per_eV_per_atom": 0.7, "unenhanced_sommerfeld_coefficient_mJ_per_K2_per_mol_of_atoms": 1.64, "density_g_per_cm3": 10.27, "volume_Å3_per_atom": 14.87, "magnetic_order": "ferromagnetic", "kind_of_order_is_decided_in_this_method": true, "net_moment_μB_per_formula_unit": 3.9, "formation_energy_with_spin_orbit_eV_per_atom": -0.433, "band_gap_with_spin_orbit_eV": 0.0, "states_at_fermi_level_with_spin_orbit_per_eV_per_atom": 0.76, "dimensions_of_bonding": 3, "is_polar": false, "nearest_neighbours_Å": {"Co–Co": 2.41, "Co–Ir": 2.61, "Zr–Co": 2.85}, "neighbours": {"Zr": "9 Co (6 at 2.85 and 3 at 3.21 Å), 3 Ir at 2.87 Å and 4 Zr (1 at 3.04 and 3 at 3.11 Å)", "Co": "4 Co at 2.41 Å, 2 Ir at 2.61 Å and 6 Zr (4 at 2.85 and 2 at 3.21 Å) [icosahedron]", "Ir": "6 Co at 2.61 Å and 6 Zr at 2.87 Å [icosahedron]"}, "lowest_mixture_of_other_formulas": [{"formula": "Zr6Co23", "space_group": "Fm-3m", "share_of_atoms": 0.569, "formation_energy_eV_per_atom": -0.195, "structure_is_from": "the Materials Project"}, {"formula": "ZrIr", "space_group": "Cmcm", "share_of_atoms": 0.235, "formation_energy_eV_per_atom": -0.972, "structure_is_from": "the Materials Project"}, {"formula": "Zr2CoIr", "space_group": "Fm-3m", "share_of_atoms": 0.196, "formation_energy_eV_per_atom": -0.649, "structure_is_by_analogy": true}], "energy_above_that_mixture_meV_per_atom": 36}, "run_times": {"relaxation_and_ground_state": ["The learned potential PET-OMat, first guess at the structure, which DFT may not use (6 atoms): 7 s on 4 vCPUs (AMD EPYC).", "r²SCAN single point, 8 runs: from 5 s (6 atoms, 432 k-points, light settings) to 29 s (6 atoms, 432 k-points, spin-polarised, light settings) on 4 vCPUs (AMD EPYC), summing to 1.9 min.", "r²SCAN single point, 8 runs (spin-polarised): from 9 s (12 atoms, 216 k-points, light settings) to 34 s (24 atoms, 300 k-points) on 16 vCPUs (AMD EPYC), summing to 2.4 min.", "r²SCAN relaxation, 5 runs (spin-polarised): from 6 s (6 atoms, 448 k-points, 4 steps) to 39 s (12 atoms, 256 k-points, 8 steps) on 16 vCPUs (AMD EPYC), summing to 2.1 min.", "r²SCAN single point with band energies (6 atoms, 1,200 k-points, bands at 278 k-points, spin-polarised): 16 s on 16 vCPUs (AMD EPYC).", "r²SCAN single point with density of states (6 atoms, 6×6×6 k-mesh, 12×12×12 k-mesh for the density of states, spin-polarised): 16 s on 4 vCPUs (AMD EPYC).", "r²SCAN+SOC single point with density of states (6 atoms, 6×6×6 k-mesh, 12×12×12 k-mesh for the density of states): 18 s on 16 vCPUs (AMD EPYC).", "Together these used 90 vCPU-minutes."]}}